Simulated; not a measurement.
{"formula": "NaCaScF6", "space_group": "P4_2nm", "property": "refractive index and optical absorption", "method": {"name": "r²SCAN by independent particles, moved to HSE06's gap, without excitons, local fields, phonons or spin–orbit coupling", "program": "dft", "known_error": "In our tests on 54 crystals with direct gaps over 1.2 eV, it missed the refractive index measured below the gap by 3% on average, while Abbe numbers were about a quarter too high, and absorption near the edge was often only half the measured."}, "notes": ["The onsets rest on HSE06's gap, which is too narrow in such halides, and leave out excitons, which lower a real edge and so take back part of that error. In our tests on five, that gap lay from 1.5 eV under the measured edge of absorption to 0.3 above it.", "The remaining notes are on the crystal's structure and ground state.", "The gap of a halide in r²SCAN is typically 25 to 35% too narrow, by our tests."], "structure": {"cell": {"a": 5.051, "c": 10.167}, "sites": [["Na", "2a", 0, 0, 0], ["Ca", "2a", 0, 0, 0.3312], ["Sc", "2a", 0, 0, 0.6656], ["F", "4c", 0.1846, 0.1846, 0.5143], ["F", "4c", 0.1884, 0.1884, 0.8145], ["F", "4c", 0.2165, 0.2165, 0.1695]], "relaxed_in": "r²SCAN", "starting_structure": "a calculated one from the Alexandria database"}, "values": {"refractive_index_at_long_wavelengths": 1.42, "electronic_permittivity": 2.01, "refractive_index_at_589_nm": 1.42, "refractive_index_at_589_nm_by_polarisation": {"across c": 1.42, "along c": 1.44}, "birefringence_at_long_wavelengths": 0.024, "birefringence_at_589_nm": 0.024, "abbe_number": 88, "onset_of_direct_absorption_at_1_per_μm_eV": 9.46, "onset_above_band_gap_eV": 0.21, "onset_of_direct_absorption_at_10_per_μm_eV": 9.64, "direct_absorption_at_589_nm_per_μm": 0, "efficiency_of_an_ideal_solar_cell_0.5_μm_thick_by_direct_absorption_percent": 0.0}, "ground_state": {"method": "r²SCAN", "program": "dft", "energy_above_hull_meV_per_atom": 25, "magnetic_order": "none"}, "notes_on_the_results": {"notes": ["Every transition is moved up by 1.67 eV, which makes the least direct gap 9.25 eV, as in HSE06. That is also its band gap.", "The transition across r²SCAN's least direct gap, at Γ, is forbidden or nearly so: its Kane energy 2|p|²/m is under 0.01 eV. The first transition at that point whose mean Kane energy is 1 eV or more lies 0.48 eV higher.", "The polarisations' onsets lie close together: their spread, from where one reaches 1 per μm to where all do, is 0.02 eV.", "Up to 16 eV, the mean ε₂, smoothed by 0.1 eV, has peaks of 2.6 at 10.0 eV and 3.2 at 12.4 eV."]}, "run_times": {"this_property": ["HSE06 single point with band energies (18 atoms, 18 k-points, bands at 4 k-points): 8 s on 16 vCPUs (AMD EPYC).", "r²SCAN single point with independent-particle optics (18 atoms, 64 k-points, 159 bands, k·p interpolation between the k-points): 80 s on 4 vCPUs (Intel Xeon).", "r²SCAN single point with independent-particle optics (18 atoms, 64 k-points, 1 k-point for the optics, 65 empty bands): 33 s on 4 vCPUs (Intel Xeon).", "Together these used 9.7 vCPU-minutes."]}}